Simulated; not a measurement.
{"formula": "CdSnP2", "space_group": "I-42d", "property": "relaxed structure and ground state", "method": {"name": "revPBE", "program": "dft", "in_general": "The crystal is relaxed with density functional theory in a plane-wave PAW code, using revPBE, a GGA functional, with spin. DFT starts from a learned potential's guess (PET-MAD or PET-OMat) where that lies near the starting structure, and from the starting structure too where the guess goes far. A few collinear magnetic orders are tried wherever a moment survives, and the relaxation keeps the starting symmetry unless such an order lowers it. All this is at 0 K, for perfectly ordered crystals, without zero-point energy, spin–orbit coupling, a Hubbard U or long-range dispersion forces."}, "values": {"volume_Å3_per_atom": 26.78, "density_g_per_cm3": 4.54, "formation_energy_eV_per_atom": -0.125, "band_gap_eV": 0.24, "least_direct_gap_eV": 0.24, "magnetic_order": "none"}, "structure": {"cell": {"a": 6.027, "c": 11.798}, "sites": [["Cd", "4a", 0, 0, 0], ["Sn", "4b", 0, 0, 0.5], ["P", "8d", 0.2575, 0.25, 0.125]], "relaxed_in": "revPBE", "starting_structure": "a calculated one from the Materials Project", "before_relaxation": {"space_group": "I-42d", "cell": {"a": 5.931, "c": 11.618}, "sites": [["Cd", "4a", 0, 0, 0], ["Sn", "4b", 0, 0, 0.5], ["P", "8d", 0.2582, 0.25, 0.125]]}}, "notes_on_the_results": {"notes": ["Relaxed CdSnP₂: space group I-42d, 8 atoms in the primitive cell, 26.78 Å³ per atom, 4.54 g/cm³", "Neighbours: Cd has 4 P at 2.62 Å [CdP₄ tetrahedron]. Sn has 4 P at 2.57 Å [SnP₄ tetrahedron]. P has 2 Sn at 2.57 Å and 2 Cd at 2.62 Å.", "Formation energy: −0.125 eV per atom, from hcp Cd (space group P6_3/mmc), grey Sn (space group Fd-3m) and black P (space group Cmce; measured enthalpies start from red P or else from white P, which lies higher).", "Magnetism: no moments survive from a start with parallel spins.", "Band gap (revPBE): 0.24 eV, direct, at Γ."]}, "run_times": {"this_calculation": ["revPBE single point, 5 runs (8 atoms): from 2 s (75 k-points, light settings) to 8 s (75 k-points, spin-polarised, light settings) on 4 vCPUs, summing to 27 s.", "revPBE relaxation (8 atoms, 5×5×5 k-mesh, 5 steps): 17 s on 4 vCPUs (AMD EPYC).", "revPBE single point with band energies, 3 runs (8 atoms, 5×5×5 k-mesh): from 4 s (bands at 3 k-points) to 14 s (bands at 70 k-points) on 4 vCPUs (AMD EPYC), summing to 22 s.", "Together these used 4.4 vCPU-minutes."]}}